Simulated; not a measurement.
{"material": "P6₃/mmc NiAs(10-10) on P-6m2 ZrTe(10-10)", "family": "joints between two conductors", "design": {"substrate": "ZrTe", "film": "NiAs", "fit": 1}, "method": "One abrupt interface between two stoichiometric slabs in vacuum, at 0 K, with the film strained to the substrate. Indices are on the axes of each space group's standard setting. Each crystal was relaxed beforehand in r²SCAN+rVV10 in VASP. The learned potential PET-MAD ranked its faces and endings, and with D3 chose the arrangement, and but for magnetic metals and some other magnets set the film's thinning and inner displacements and each slab's far face, which DFT holds as they are. r²SCAN+rVV10 in our DFT code (PAW, 480 eV, dipole correction) relaxed up to 6 Å on each side of the interface, and the same atoms of each slab alone, for up to three pairs of endings. The values are those of the pair with the highest work of separation less the cost of its two cuts, which is the potential's less what the bare slabs gain in DFT.", "check_against_measurements": {"summary": "The works were compared with published values for 30 pairs. The 6 pairs of solid elements, whose values rest on estimated surface energies, were 0.27 J/m² off (root mean square), but the 24 of a metal on a carbide, nitride or boride, mostly measured as liquid drops and then raised by 28% (the median by which the solid metals' calculated surface energies exceed their liquids' measured surface tensions), were 1.3 J/m² too high on average, and their differences hardly beat predicting none (1.15 against 1.26 J/m²). The work functions of 41 faces, nearly all of elements, were 0.31 eV off, and 0.11 eV too low on average. Works between other compounds, and the distance, are unchecked. About a fifth of the library was added after this comparison: most of its magnets, ordered alloys and semimetals, every crystal of over 24 atoms, and those with Pr, Nd or a noble gas.", "properties": {"work of separation": {"bar": "missed, with an error in a change of 1.18 J/m², against a bar of 0.45 and 1.44 for predicting no change", "least_change_taken_as_resolved": "1.45 J/m²"}, "contact potential": {"bar": "missed, with an error in a change of 0.41 eV, against a bar of 0.30 and 0.82 for predicting no change", "least_change_taken_as_resolved": "0.45 eV"}}}, "warnings": ["Nothing tests how far the two crystals would react in time, or whether this interface could be grown. Other faces, endings or oxygen contents can give very different values."], "substrate": {"formula": "ZrTe", "space_group": "P-6m2", "lattice_lengths_A": [3.785, 3.785, 3.873], "face": "(10-10)", "cells_in_the_ending": 1, "outer_planes_before_relaxing": "Te, Zr at 1.1 Å", "on_the_relaxed_bare_face": "each element's outermost atom lies at a depth of 0.0 Å for Te and 1.2 Å for Zr", "bare_work_function_eV": 4.61}, "film": {"formula": "NiAs", "space_group": "P6_3/mmc", "lattice_lengths_A": [3.593, 3.593, 4.999], "face": "(10-10)", "cells_in_the_ending": 1, "outer_planes_before_relaxing": "As, Ni₂ at 1.0 Å, As at 2.1 Å", "on_the_relaxed_bare_face": "each element's outermost atom lies at a depth of 0.0 Å for As and 1.1 Å for Ni", "note": "The lattice lengths are the unstrained crystal's, and the bare levels the strained film's.", "bare_work_function_eV": 5.0}, "fit": "5 cells of NiAs(10-10) on 6 of ZrTe(10-10), with [2-42-3] along [2-42-3], in 88.0 Å² and 128 atoms; the film is strained by +2.2% and −4.2% in the plane and +1.4% along its normal", "values": {"work_of_separation_J_per_m2": 0.38, "shortest_distance_across_A": 2.97, "contact_potential_eV": 0.39}, "standard_errors": {}, "definitions": {"work_of_separation_J_per_m2": "The energy to part the interface into two relaxed slabs, with the film still strained.", "shortest_distance_across_A": "The shortest distance between an atom of the substrate and one of the film.", "contact_potential_eV": "The film's work function less the substrate's, on the bare faces that join."}, "search": ["the learned potential PET-MAD, with D3's dispersion, relaxed 32 placings, and has a work of separation of 0.56 J/m² for this one", "ZrTe ends, before relaxing and in one cell of its face, in Te, Zr at 1.1 Å", "NiAs ends, before relaxing and in one cell of its face, in As, Ni₂ at 1.0 Å, As at 2.1 Å"], "other_endings": [], "bonding": "shortest distance across 2.97 Å (As–Te, the film's atom first); contacts within 1.17 times their covalent radii and 0.7 Å of both atoms' shortest: As–Te 2.3 per nm² at 2.97–2.99 Å", "structure": {"cell_A": [[7.571, 3.873, 0.0], [-7.571, 7.747, 0.0], [0.0, 0.0, 38.4]], "symbols": "Zr Te Zr Te Zr Te Zr Te Zr Te Zr Te Zr Te Zr Te Zr Te Zr Te Zr Te Zr Te Zr Te Zr Te Zr Te Zr Te Zr Te Zr Te Zr Te Zr Te Zr Te Zr Te Zr Te Zr Te As Ni Ni As As Ni Ni As As Ni Ni As As Ni Ni As As Ni Ni As As Ni Ni As As Ni Ni As As Ni Ni As As Ni Ni As As Ni Ni As As Ni Ni As As Ni Ni As As Ni Ni As As Ni Ni As As Ni Ni As As Ni Ni As As Ni Ni As As Ni Ni As As Ni Ni As As Ni Ni As", "substrate_atoms": 48, "positions_from_the_learned_potential_A": [[-1.9, 3.87, 6.95], [-0.01, 5.81, 7.71], [3.78, 7.75, 9.91], [-1.9, 5.81, 11.03], [-1.94, 3.87, 13.21], [0.0, 5.8, 14.24], [3.78, 7.75, 16.41], [-1.88, 5.77, 17.65], [-1.9, 7.75, 6.95], [-0.01, 9.68, 7.71], [-3.79, 7.75, 9.91], [-1.9, 9.68, 11.03], [-1.89, 7.76, 13.2], [0.01, 9.68, 14.29], [-3.79, 7.78, 16.66], [-1.77, 9.65, 17.75], [-5.69, 7.75, 6.95], [3.78, 1.94, 7.71], [7.57, 3.87, 9.91], [1.89, 1.94, 11.03], [-5.68, 7.76, 13.2], [-3.78, 9.68, 14.39], [0.0, 0.02, 16.43], [1.8, 1.95, 17.81], [1.88, 3.87, 6.95], [3.78, 5.81, 7.71], [-0.0, 3.87, 9.91], [1.89, 5.81, 11.03], [1.91, 3.86, 13.2], [3.78, 5.75, 14.35], [0.08, 3.92, 16.41], [1.91, 5.86, 17.76], [1.88, 7.75, 6.95], [-3.8, 5.81, 7.71], [-0.0, 7.75, 9.91], [1.89, 9.68, 11.03], [1.93, 7.75, 13.22], [-3.78, 5.87, 14.33], [-0.01, 7.68, 16.39], [1.84, 9.64, 17.54], [5.67, 3.87, 6.95], [-0.01, 1.94, 7.71], [3.78, 3.87, 9.91], [5.68, 5.81, 11.03], [5.68, 3.86, 13.21], [-0.01, 1.94, 14.29], [3.79, 3.82, 16.65], [-1.86, 2.0, 17.53], [-1.34, 8.23, 31.45], [-1.02, 6.11, 30.32], [-3.19, 7.25, 30.32], [-5.13, 6.29, 29.46], [-2.1, 6.68, 28.34], [-1.72, 4.55, 27.33], [-4.0, 5.71, 27.33], [-4.37, 7.84, 26.25], [-1.35, 8.23, 25.27], [-0.98, 6.11, 24.24], [-3.23, 7.26, 24.22], [-5.12, 6.33, 23.2], [-2.11, 6.72, 22.04], [-0.16, 7.67, 21.17], [-2.36, 9.16, 21.02], [-4.05, 7.76, 19.92], [1.68, 2.8, 31.45], [-5.56, 8.43, 30.32], [-0.16, 1.82, 30.32], [5.47, 4.74, 29.46], [0.92, 1.26, 28.34], [-6.26, 6.87, 27.33], [6.6, 4.16, 27.33], [-1.35, 2.42, 26.25], [1.68, 2.81, 25.27], [-5.49, 8.47, 24.13], [-0.22, 1.84, 24.27], [5.48, 4.72, 23.23], [0.72, 1.38, 22.09], [2.75, 1.96, 21.1], [0.58, 3.61, 21.23], [-1.17, 2.3, 20.21], [-2.86, 5.13, 31.45], [-2.53, 3.01, 30.32], [2.87, 8.02, 30.32], [0.92, 7.06, 29.46], [3.95, 7.45, 28.34], [4.34, 5.32, 27.33], [2.05, 6.49, 27.33], [1.68, 8.61, 26.25], [-2.86, 5.13, 25.27], [-2.53, 3.0, 24.13], [2.79, 8.05, 24.25], [0.91, 7.03, 23.18], [3.64, 7.5, 22.1], [-1.86, 4.28, 21.32], [-4.01, 5.74, 21.17], [1.64, 8.81, 20.19], [0.17, 11.33, 31.45], [0.5, 9.21, 30.32], [-1.68, 10.34, 30.32], [-3.62, 9.39, 29.46], [-0.59, 9.78, 28.34], [-0.2, 7.64, 27.33], [-2.49, 8.81, 27.33], [4.71, 3.19, 26.25], [0.17, 11.33, 25.27], [0.54, 9.21, 24.2], [-1.71, 10.35, 24.19], [-3.54, 9.34, 23.09], [-0.35, 9.8, 22.04], [-6.05, 7.17, 21.19], [6.42, 4.01, 21.17], [4.38, 3.46, 20.01], [3.2, 5.9, 31.45], [3.53, 3.78, 30.32], [1.35, 4.92, 30.32], [-0.59, 3.96, 29.46], [2.44, 4.36, 28.34], [2.82, 2.22, 27.33], [0.54, 3.39, 27.33], [0.17, 5.52, 26.25], [3.2, 5.9, 25.27], [3.57, 3.72, 24.21], [1.31, 4.92, 24.23], [-0.6, 3.99, 23.23], [2.65, 4.16, 22.06], [4.42, 5.52, 21.29], [1.86, 6.15, 21.24], [-0.19, 5.56, 20.2]], "relaxed_positions_A": [[-1.9, 3.87, 6.95], [-0.01, 5.81, 7.71], [3.78, 7.75, 9.91], [-1.9, 5.81, 11.03], [-1.93, 3.88, 13.21], [-0.01, 5.81, 14.26], [3.76, 7.76, 16.4], [-1.93, 5.79, 17.62], [-1.9, 7.75, 6.95], [-0.01, 9.68, 7.71], [-3.79, 7.75, 9.91], [-1.9, 9.68, 11.03], [-1.9, 7.75, 13.2], [-0.01, 9.68, 14.27], [-3.8, 7.77, 16.52], [-1.84, 9.67, 17.65], [-5.69, 7.75, 6.95], [3.78, 1.94, 7.71], [7.57, 3.87, 9.91], [1.89, 1.94, 11.03], [-5.69, 7.76, 13.2], [-3.8, 9.68, 14.32], [-0.02, 0.01, 16.41], [1.82, 1.94, 17.71], [1.88, 3.87, 6.95], [3.78, 5.81, 7.71], [-0.0, 3.87, 9.91], [1.89, 5.81, 11.03], [1.89, 3.87, 13.21], [3.77, 5.79, 14.3], [0.01, 3.89, 16.42], [1.89, 5.84, 17.7], [1.88, 7.75, 6.95], [-3.8, 5.81, 7.71], [-0.0, 7.75, 9.91], [1.89, 9.68, 11.03], [1.9, 7.75, 13.21], [-3.79, 5.84, 14.29], [-0.03, 7.72, 16.41], [1.86, 9.69, 17.53], [5.67, 3.87, 6.95], [-0.01, 1.94, 7.71], [3.78, 3.87, 9.91], [5.68, 5.81, 11.03], [5.66, 3.87, 13.21], [-0.01, 1.95, 14.27], [3.75, 3.85, 16.51], [-1.92, 1.96, 17.53], [-1.32, 8.22, 31.66], [-0.99, 6.1, 30.53], [-3.17, 7.24, 30.53], [-5.11, 6.28, 29.67], [-2.08, 6.67, 28.55], [-1.7, 4.54, 27.54], [-3.98, 5.71, 27.54], [-4.35, 7.83, 26.47], [-1.32, 8.22, 25.48], [-0.95, 6.13, 24.44], [-3.22, 7.23, 24.43], [-5.12, 6.34, 23.39], [-2.08, 6.68, 22.19], [-0.11, 7.62, 21.4], [-2.34, 9.13, 21.32], [-3.99, 7.76, 20.19], [1.71, 2.8, 31.66], [-5.54, 8.43, 30.53], [-0.14, 1.82, 30.53], [5.49, 4.73, 29.67], [0.95, 1.25, 28.55], [-6.24, 6.86, 27.54], [6.62, 4.16, 27.54], [-1.32, 2.41, 26.47], [1.7, 2.8, 25.48], [-5.48, 8.46, 24.38], [-0.19, 1.85, 24.47], [5.52, 4.72, 23.42], [0.74, 1.39, 22.29], [2.8, 1.93, 21.35], [0.62, 3.63, 21.47], [-1.05, 2.25, 20.36], [-2.84, 5.12, 31.66], [-2.51, 3.0, 30.53], [2.89, 8.01, 30.53], [0.95, 7.06, 29.67], [3.97, 7.45, 28.55], [4.36, 5.31, 27.54], [2.08, 6.48, 27.54], [1.7, 8.61, 26.47], [-2.84, 5.12, 25.48], [-2.51, 2.98, 24.35], [2.82, 8.06, 24.44], [0.96, 7.02, 23.41], [3.64, 7.47, 22.27], [-1.85, 4.19, 21.45], [-4.01, 5.71, 21.41], [1.62, 8.8, 20.38], [0.19, 11.32, 31.66], [0.52, 9.2, 30.53], [-1.65, 10.34, 30.53], [-3.6, 9.38, 29.67], [-0.57, 9.77, 28.55], [-0.18, 7.64, 27.54], [-2.47, 8.81, 27.54], [4.73, 3.19, 26.47], [0.19, 11.32, 25.48], [0.57, 9.19, 24.41], [-1.68, 10.35, 24.4], [-3.52, 9.32, 23.35], [-0.29, 9.76, 22.24], [-6.03, 7.19, 21.37], [6.45, 3.97, 21.38], [4.42, 3.39, 20.26], [3.22, 5.9, 31.66], [3.55, 3.78, 30.53], [1.37, 4.92, 30.53], [-0.57, 3.96, 29.67], [2.46, 4.35, 28.55], [2.85, 2.22, 27.54], [0.56, 3.38, 27.54], [0.19, 5.51, 26.47], [3.22, 5.9, 25.48], [3.61, 3.72, 24.44], [1.32, 4.89, 24.41], [-0.63, 4.01, 23.42], [2.71, 4.14, 22.27], [4.5, 5.52, 21.46], [1.88, 6.09, 21.48], [-0.15, 5.53, 20.36]], "largest_force_eV_per_A": 0.034}, "run_times": ["structure search with the learned potential PET-MAD and D3 (128 atoms): 133 s on 16 vCPUs (Intel Xeon).", "r²SCAN+rVV10 relaxation of a slab in our DFT code, 2 runs (80 to 128 atoms): 64 to 560 s each on 16 vCPUs (AMD EPYC).", "r²SCAN+rVV10 single point of a slab in our DFT code, 3 runs (48 to 128 atoms): 56 to 380 s each on 16 vCPUs (AMD EPYC).", "r²SCAN+rVV10 relaxation of a slab in our DFT code (48 atoms): 173 s on 16 vCPUs (Intel Xeon)."]}